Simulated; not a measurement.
{"formula": "CaCu3O4", "space_group": "Pm-3n", "property": "band gap", "method": {"name": "HSE06, without phonons or spin–orbit coupling", "program": "dft", "known_error": "In our tests on nine magnetic oxides of copper, HSE06's gap was always wider than the measured one, by 1.4 eV on average."}, "notes": ["Whether the gap is direct is judged in the zone of the magnetic cell, which is twice as large as the crystal's primitive cell and folds its bands.", "The remaining notes are on the crystal's structure and ground state.", "r²SCAN can choose the wrong magnetic order, or give one to a crystal that really has none."], "caution": "The crystal's structure or ground state is in some doubt; see the notes after the results.", "structure": {"cell": {"a": 5.544}, "sites": [["Ca", "2a", 0, 0, 0], ["Cu", "6c", 0.25, 0, 0.5], ["O", "8e", 0.25, 0.25, 0.25]], "relaxed_in": "r²SCAN", "starting_structure": "a calculated one from the Materials Project"}, "values": {"band_gap_eV": 2.4, "gap_type": "indirect", "least_direct_gap_eV": 2.79, "sizes_of_the_largest_moments_within_atomic_spheres_μB": {"Cu": 0.67}}, "ground_state": {"method": "r²SCAN", "program": "dft", "energy_above_hull_meV_per_atom": 0, "band_gap_eV": 0.2, "magnetic_order": "antiferromagnetic"}, "notes_on_the_results": {"notes": ["The remaining notes are on the crystal's structure and ground state.", "In its magnetic order, a distortion strains the crystal by up to 0.2% and shifts atoms by up to 0.03 Å, which is averaged out in the structure that is given."]}, "run_times": {"this_property": ["HSE06 single point with band energies, 2 runs (32 atoms, 36 k-points, spin-polarised): 5.9 min (bands at 4 k-points) and 13 min (bands at 9 k-points) on 32 vCPUs (AMD EPYC)."]}}